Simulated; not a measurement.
{"formula": "BaSrCaMoO6", "space_group": "F-43m", "property": "lattice thermal conductivity", "of": {"temperature_K": 300}, "method": {"name": "harmonic phonons by finite displacements in r²SCAN", "program": "Our DFT code for the forces and phonopy 4.13 for the interpolation, with our own scripts for the force constants and sums", "known_error": "In our tests of r²SCAN, 11 of 136 crystals with a measured structure had an imaginary mode, and in 7 crystals whose lowest mode was at 20i to 73i cm⁻¹, VASP's lay within 9 cm⁻¹ of it."}, "notes": ["The remaining notes are on the crystal's structure and ground state.", "The gap in r²SCAN is typically 20 to 30% too narrow, by our tests."], "caution": "Some of these results are doubtful; see the notes after them.", "values": {"conductivity_W_per_m_K": null}, "structure": {"cell": {"a": 8.322}, "sites": [["Ba", "4a", 0, 0, 0], ["Sr", "4b", 0.5, 0.5, 0.5], ["Ca", "4c", 0.25, 0.25, 0.25], ["Mo", "4d", 0.75, 0.75, 0.75], ["O", "24g", 0.5201, 0.25, 0.25]], "relaxed_in": "r²SCAN", "starting_structure": "a calculated one from the Materials Project"}, "ground_state": {"method": "r²SCAN", "program": "our DFT code", "energy_above_hull_meV_per_atom": 37, "magnetic_order": "none"}, "notes_on_the_results": {"notes": ["No conductivity was calculated, since the Boltzmann equation needs every phonon to be real.", "There are imaginary modes at 3 of the 3 wavevectors that were calculated. The lowest calculated mode is 153i cm⁻¹ at Γ. It has 100% of its kinetic energy on O. O moves furthest. So the crystal would distort at 0 K, unless zero-point motion prevents it. Heat can make such a structure stable, which harmonic phonons can't show."]}, "run_times": {"this_property": ["Our DFT code, r²SCAN single point, 7 runs (10 atoms, 6×6×6 k-mesh): 10 to 29 s each on 4 vCPUs (AMD EPYC), summing to 2.7 min.", "Our DFT code, r²SCAN single point, 13 runs (20 atoms, 108 k-points): 14 to 19 s each on 16 vCPUs (AMD EPYC), summing to 3.5 min.", "Our DFT code, r²SCAN DFPT permittivity and Born charges with their ground state (10 atoms, 5×5×5 k-mesh, further k-points of its own for the field's response): 18 s on 4 vCPUs (AMD EPYC).", "phonopy, phonon spectrum and thermal properties from given force constants (10 atoms): 2 s on 4 vCPUs (Intel Xeon).", "phonopy, phonon density of states from given force constants (10 atoms): 2 s on 4 vCPUs (Intel Xeon).", "Together these used 68 vCPU-minutes."]}}